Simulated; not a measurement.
{"formula": "C16H12N6Pd", "space_group": "P2_1/c", "property": "refractive index and optical absorption", "method": {"name": "r²SCAN+rVV10 by independent particles, moved to HSE06's gap, without excitons, local fields, phonons or spin–orbit coupling", "program": "dft", "known_error": "In our tests on three crystals of molecules or rare-gas atoms the refractive index was 6 to 9% too high, partly because their relaxed cells are denser than the measured ones."}, "notes": ["The onsets rest on HSE06's gap, which is too narrow in such crystals, and leave out excitons, which lower a real edge and so take back much of that error, or reverse it. In our two tests, that gap lay 0.3 and 0.4 eV above the measured edge of absorption.", "The remaining notes are on the crystal's structure and ground state.", "In a crystal of molecules, the gap in r²SCAN+rVV10 was typically 35 to 45% narrower than by G₀W₀ in our tests."], "values": {"refractive_index_at_long_wavelengths": 1.94, "electronic_permittivity": 3.77, "refractive_index_at_589_nm": 2.03, "refractive_index_at_589_nm_by_polarisation": {"along c": 1.79, "along b": 1.93, "perpendicular to the bc plane": 2.32}, "birefringence_at_long_wavelengths": 0.447, "birefringence_at_589_nm": 0.532, "abbe_number": 13, "onset_of_direct_absorption_at_1_per_μm_eV": 3.36, "onset_above_band_gap_eV": 0.05, "onset_of_direct_absorption_at_10_per_μm_eV": 3.73, "direct_absorption_at_589_nm_per_μm": 0, "efficiency_of_an_ideal_solar_cell_0.5_μm_thick_by_direct_absorption_percent": 1.9}, "structure": {"cell": {"a": 11.425, "b": 5.129, "c": 14.312, "beta": 124.49}, "sites": [["Pd", "2a", 0, 0, 0], ["C", "4e", 0.0234, 0.0635, 0.3875], ["C", "4e", 0.1113, 0.611, 0.8801], ["C", "4e", 0.1271, 0.6012, 0.1727], ["C", "4e", 0.2297, 0.0478, 0.7647], ["C", "4e", 0.2475, 0.5246, 0.9638], ["C", "4e", 0.3017, 0.6287, 0.6884], ["C", "4e", 0.3711, 0.5214, 0.32], ["C", "4e", 0.4081, 0.7355, 0.2821], ["N", "4e", 0.1064, 0.2375, 0.4712], ["N", "4e", 0.1648, 0.6926, 0.6356], ["N", "4e", 0.2431, 0.1863, 0.5183], ["H", "4e", 0.08, 0.7765, 0.8246], ["H", "4e", 0.1969, 0.2118, 0.7925], ["H", "4e", 0.3227, 0.0361, 0.1524], ["H", "4e", 0.3487, 0.6037, 0.988], ["H", "4e", 0.4525, 0.0902, 0.8926], ["H", "4e", 0.4822, 0.2034, 0.6754]], "relaxed_in": "r²SCAN+rVV10", "starting_structure": "a measured one from the Crystallography Open Database"}, "ground_state": {"method": "r²SCAN+rVV10", "program": "dft", "energy_above_hull_meV_per_atom": 231, "magnetic_order": "none"}, "notes_on_the_results": {"notes": ["Every transition is moved up by 0.89 eV, which makes the least direct gap 3.31 eV, as in HSE06. That is also its band gap.", "The transition across r²SCAN+rVV10's least direct gap, at Γ, is weak: its Kane energy 2|p|²/m is 0.08 eV, as a mean over polarisations. The first transition at that point whose mean Kane energy is 1 eV or more lies 0.91 eV higher.", "Some polarisation reaches 1 per μm at 3.32 eV, and at 3.47 eV all of them do, a spread of 0.14 eV. The first polarisation lies nearly perpendicular to the ab plane and the last at 5° from a, 87° apart.", "Up to 10 eV, the mean ε₂, smoothed by 0.1 eV, has 5 peaks, of which the lowest in energy and the most prominent are 6.9 at 4.6 eV, 2.6 at 5.5 eV, 6.2 at 6.7 eV and 3.4 at 7.5 eV."]}, "run_times": {"this_property": ["HSE06 single point with band energies (70 atoms, 18 k-points, bands at 6 k-points): 74 s on 32 vCPUs (Intel Xeon).", "r²SCAN+rVV10 single point with independent-particle optics (70 atoms, 24 k-points, 12-point k-mesh for the optics, 302 bands, k·p interpolation between the k-points): 60 s on 16 vCPUs (Intel Xeon).", "r²SCAN+rVV10 single point with independent-particle optics (70 atoms, 24 k-points, 1 k-point for the optics, 101 empty bands): 62 s on 16 vCPUs (Intel Xeon).", "Together these used 72 vCPU-minutes."]}}